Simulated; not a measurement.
{"formula": "SrLaMgTaO6", "space_group": "Pc", "property": "effective masses", "method": {"name": "r²SCAN without spin–orbit coupling or phonons, as the bare bands' conductivity masses, averaged over each edge's carriers at 300 K", "program": "The DFT code and BoltzTraP2 26.3.1", "known_error": "We have no test on bands as narrow as its holes', whose masses depend strongly on the functional, and whose real carriers often hop as small polarons, while in our tests the electrons' masses of 12 semiconductors were 8% off HSE06's."}, "notes": ["A carrier's mass is the harmonic mean over directions.", "The distance to the next band is the least at one k-point, among the states within 0.1 eV of the edge.", "Spin–orbit coupling on its heavy atoms can change the masses markedly.", "The remaining notes are on the crystal's structure and ground state.", "In a wide-gap oxide of Ti, V, Nb, Ta, Mo or W, the gap in r²SCAN is typically 0 to 15% below the measured edge of absorption, by our tests."], "structure": {"cell": {"a": 5.629, "b": 5.666, "c": 9.751, "beta": 125.24}, "sites": [["Sr", "2a", 0, 0.2248, 0], ["La", "2a", 0.4856, 0.2854, 0.4982], ["Mg", "2a", 0.2448, 0.248, 0.7501], ["Ta", "2a", 0.7448, 0.247, 0.2497], ["O", "2a", 0.0004, 0.4804, 0.7882], ["O", "2a", 0.068, 0.0427, 0.2914], ["O", "2a", 0.4407, 0.4652, 0.2169], ["O", "2a", 0.5013, 0.0345, 0.7092], ["O", "2a", 0.5651, 0.2691, 0.0067], ["O", "2a", 0.9074, 0.2355, 0.4943]], "relaxed_in": "r²SCAN", "starting_structure": "a calculated one from the Materials Project"}, "values": {"electron_mass_mₑ": 2.4, "electron_masses_by_direction_mₑ": {"along b": 1.8, "at 6° from the normal to the ab plane": 2.5, "at 6° from a": 3.4}, "electron_density_of_states_mass_mₑ": 2.2, "effective_density_of_conduction_states_at_300_K_per_cm3": 8e+19, "conduction_bottom_at": "Γ", "distance_to_the_next_conduction_band_eV": 0.13, "hole_mass_mₑ": 6.8, "hole_masses_by_direction_mₑ": {"at 5° from the normal to the bc plane": 6.1, "along b": 6.5, "at 5° from c": 8.2}, "hole_density_of_states_mass_mₑ": 13, "effective_density_of_valence_states_at_300_K_per_cm3": 1.2e+21, "valence_top_at": "Γ", "distance_to_the_next_valence_band_eV": 0.0}, "ground_state": {"method": "r²SCAN", "program": "dft", "energy_above_hull_meV_per_atom": 0, "magnetic_order": "none"}, "run_times": {"this_property": ["r²SCAN single point with band energies, 5 runs (20 atoms, 36 k-points): from 15 s (bands at 67 k-points) to 44 s (bands at 320 k-points) on 16 vCPUs (AMD EPYC), summing to 2.5 min.", "r²SCAN single point with band energies (20 atoms, 36 k-points, bands at 10 k-points): 21 s on 4 vCPUs (AMD EPYC).", "BoltzTraP2, band interpolation and Boltzmann transport (20 atoms, 13 bands, 585 irreducible k-points): 39 s on 4 vCPUs (AMD EPYC).", "Together these used 43 vCPU-minutes."]}}